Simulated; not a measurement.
{"formula": "Rh3Bi2S2", "space_group": "C2/m", "property": "optical response and colour of a metal", "method": {"name": "r²SCAN", "program": "dft", "known_error": "In our tests on 21 metals, its reflectance near 633 nm missed the measured one by 4 percentage points in the median, but by 19 to 28 in copper, TiN and AuAl₂, and in an earlier test by 38 in VN."}, "notes": ["The spectrum is that of independent particles, without local fields or spin–orbit coupling. The free electrons' damping isn't calculated, but taken as 0.1 eV. The transitions between bands are smeared by 0.1 eV, and their lifetimes, which would smooth peaks and dips, are left out.", "A reflectance is a flat surface's at normal incidence, and the colour is that of its mirror reflection in daylight. They and ε are means over polarisations. The film is free-standing and has that mean ε, and the sunlight is AM1.5G. The sphere is far smaller than the wavelength, and a value for a range is a mean over photon energy.", "The lowest plasmon is taken as the first energy at which ε₁ rises through zero with an ε₂ under 2, or under 5 if that zero is sharp. The strongest peak of energy loss can lie far higher. Over 8 eV ε₁ often grazes zero, so the plasmon can be many eV wide, and another zero could have counted. Its energy hasn't been tested against measurement."], "values": {"unscreened_plasma_energy_of_free_electrons_eV": 2.47, "least_unscreened_plasma_energy_over_polarisations_eV": 1.86, "polarisation_of_plasmon_and_onset": "in the direction in which the crystal conducts best", "lowest_plasmon_eV": 20.12, "interband_onset_eV": null, "reflectance_percent": {"450 nm": 48, "550 nm": 51, "633 nm": 52, "650 nm": 52}, "permittivity_at_633_nm": {"ε1": 5.1, "ε2": 22}, "interband_ε2": {"0.5 eV": 34, "0.75 eV": 36, "1 eV": 26, "1.25 eV": 24, "1.5 eV": 24, "2 eV": 22, "3 eV": 15, "5 eV": 7.2}, "colour_CIELAB": {"L*": 77, "a*": 0, "b*": 3, "C*": 3}, "sunlight_absorbed_by_an_opaque_piece_percent": 48, "daylight_through_a_10_nm_film_percent": 23, "width_of_hyperbolic_range_eV": 0.0, "absorption_of_a_small_sphere_in_water_um2_per_um3": {"400 to 700 nm": 13, "700 to 1350 nm": 4.6}, "mean_interband_ε2_from_800_to_2500_nm": 28}, "structure": {"cell": {"a": 11.357, "b": 8.442, "c": 7.993, "beta": 132.8}, "sites": [["Rh", "4e", 0.25, 0.25, 0], ["Rh", "4g", 0, 0.2275, 0], ["Rh", "4i", 0.2336, 0, 0.7469], ["Bi", "4i", 0.0037, 0, 0.2514], ["Bi", "4i", 0.4874, 0, 0.2237], ["S", "8j", 0.2259, 0.2689, 0.6918]], "relaxed_in": "r²SCAN", "starting_structure": "a calculated one from the Materials Project"}, "ground_state": {"method": "r²SCAN", "program": "dft", "energy_above_hull_meV_per_atom": 11, "magnetic_order": "none"}, "notes_on_the_results": {"notes": ["The free electrons' plasma energy is 2.47 eV (2.9 along a, 2.5 along b and 1.9 perpendicular to the ab plane). The plasmon is given for light polarised in the direction in which the crystal conducts best. That polarisation's ε₁ first rises through zero at 0.42 eV, but with an ε₂ of 45 that is too damped to count as a plasmon. The lowest zero that is sharp, or has little loss, is the plasmon at 20.12 eV.", "For light polarised in the direction in which the crystal conducts best, the ε₂ of the transitions between bands is already over 1 at 0.3 eV, the lowest energy that is looked at, so no onset is given. A clear window, in which it stays under 1 just above the plasmon, is looked for only where the plasmon lies under 5 eV.", "At 633 nm, depending on the polarisation, the reflectance runs from 48 to 55%, a contrast of 8 points by the unrounded values.", "The absorption of a small sphere of it in water has no strong, clear peak between 0.5 and 5 eV, but rises to 70 μm² per μm³ by 5 eV. The sphere's plasmon needs ε₁ near −3.5 and a small ε₂.", "From 2.25 eV to 5.29 eV, ε₁ is negative for one polarisation and positive for another, and that is the widest of several such stretches. But to count as hyperbolic it has to be larger in size than ε₂ in both, and no such range is 0.05 eV wide. Within that stretch it comes nearest at 3.21 eV, where ε is −3.4 + 15i along a and 3.2 + 14i perpendicular to the ab plane.", "The remaining notes are on the crystal's structure and ground state.", "Spin–orbit coupling takes the ground state's density of states at the Fermi level from 0.30 to 0.38 per eV per atom."]}, "run_times": {"this_property": ["r²SCAN single point with independent-particle optics (14 atoms, 6×6×6 k-mesh, 111 empty bands): 1.8 h on 16 vCPUs (AMD EPYC)."]}}